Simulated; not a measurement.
{"formula": "MgMnO(AsO4)", "space_group": "P2_12_12_1", "property": "band gap and magnetic moments under pressure", "method": {"name": "r²SCAN+U (U = 1.7 eV on Mn), from cells of slightly less and more volume with the shape and atoms relaxed, at 0 K", "program": "dft", "known_error": "In our tests of r²SCAN on nine mostly stiff crystals without moments, the gap's dE/d ln V was on average 1.0 eV from the measured one and its dE/dP 7 meV per GPa, though a soft crystal's error per GPa can be many times that, and those tests say nothing of a magnet's slopes."}, "notes": ["The remaining notes are on the crystal's structure and ground state.", "In our tests on oxides, the gap in r²SCAN with a U missed measured ones by 0.5 eV on average, and was about as often too wide as too narrow.", "r²SCAN+U can choose the wrong magnetic order, or give one to a crystal that really has none."], "caution": "Some of these results are doubtful; see the notes after them.", "values": {"gap_slope_with_pressure_meV_per_GPa": 14.6, "gap_slope_with_log_volume_eV": -0.81, "least_direct_gap_slope_with_log_volume_eV": -0.81, "log_moment_slope_with_log_volume": 0.09, "hydrostatic_bulk_modulus_GPa": 55.7}, "structure": {"cell": {"a": 5.948, "b": 8.15, "c": 8.43}, "sites": [["Mg", "4a", 0.1147, 0.1607, 0.3169], ["Mn", "4a", 0.2444, 0.7522, 0.4944], ["As", "4a", 0.0103, 0.0812, 0.6828], ["O", "4a", 0.0048, 0.1515, 0.0959], ["O", "4a", 0.0121, 0.3887, 0.8953], ["O", "4a", 0.0549, 0.2141, 0.5366], ["O", "4a", 0.2314, 0.6326, 0.7248], ["O", "4a", 0.2294, 0.0642, 0.8114]], "relaxed_in": "r²SCAN+U (U = 1.7 eV on Mn)", "starting_structure": "a calculated one from the Materials Project"}, "ground_state": {"method": "r²SCAN+U", "program": "dft", "energy_above_hull_meV_per_atom": 79, "band_gap_eV": 1.35, "magnetic_order": "ferromagnetic"}, "notes_on_the_results": {"notes": ["With 2% less and more volume (steps of 0.02 in ln V), and the shape and atoms relaxed, in the same magnetic order, the pressure changes by +1.12 and −1.11 GPa, which is a bulk modulus of 55.7 GPa. Each 1% of volume changes a by 0.34%, b by 0.69% and c by −0.03%.", "The r²SCAN+U gap changes by +19 meV when squeezed and by −14 meV when stretched, so dE/d ln V is −0.81 eV and dE/dP is 14.6 meV per GPa.", "The least direct gap changes by +20 meV when squeezed and by −13 meV when stretched, so its dE/d ln V is −0.81 eV and its dE/dP is 14.5 meV per GPa.", "The integral of the spin density's size, which is 0.52 μB per atom, changes by −0.16% when squeezed and by +0.18% when stretched, so d ln m/d ln V is 0.09. The net moment doesn't change.", "A slope of under 1 eV in the volume is within the method's error, so even its sign is unsure.", "The remaining notes are on the crystal's structure and ground state.", "The gap depends on the magnetic order: on the k-points of the final runs in r²SCAN+U, an order with opposed spins at +0.9 meV per Mn has a gap about 0.4 eV wider than the given order's."]}, "run_times": {"this_property": ["r²SCAN+U relaxation in a fixed cell, 6 runs (32 atoms, 120 k-points, spin-polarised): from 76 s (3 steps) to 5.6 min (6 steps) on 16 vCPUs (Intel Xeon), summing to 21 min.", "r²SCAN+U single point with band energies, 3 runs (32 atoms, 120 k-points, spin-polarised): from 47 s (bands at 31 k-points) to 95 s (bands at 47 k-points) on 16 vCPUs (Intel Xeon), summing to 3.9 min.", "Together these used 6.6 vCPU-hours."]}}